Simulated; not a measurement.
{"series": "Scattering at Cu(110), with one point defect in a cell", "what_changes": "the defect", "about": "These values are gathered from the members' own records, and the series may have further members that aren't given here. A pair of members is compared in the methods that have both. The methods disagree on it if two put it in opposite orders, each by more than any stated margin, and it's otherwise too close to tell if one is within that margin. Signs are counted likewise. A percentage is null where the mean size is within the margin. Agreement between methods doesn't show that they're right.", "quantities": [{"quantity": "drift_lost", "methods_and_checks": ["Plane-wave PAW DFT in the DFT code gave the probabilities with which the face reflects each Bloch state at the Fermi level of a half-infinite crystal into each other one. Boltzmann's equation then gave what that costs a current along the face, with the crystal's own band velocities and one mean free path for all states. Nothing is fitted. Structures were relaxed in r²SCAN (with rVV10 under a sheet), in cells about 1 nm wide, but for steps and ordered layers. A learned potential first relaxed any defects and roughness, and annealed or melted any cover that was laid at random, which may have ordered. All methods share those structures. Faces and their endings were chosen by their geometry, and not by their energies. drift_lost is 0 for a face that keeps every electron's velocity along it, and 1 for a diffuse one, and it passes 1 where electrons are turned back. One minus it is the specularity that gives a thick film the same resistivity under Fuchs' boundary condition on this crystal's own Fermi surface. That isn't the one that the free-electron formula would fit, nor the share that keeps its wavevector. The added resistivity times the thickness is for one such face on a film that is much thicker than the mean free path, and doesn't depend on that path. Both are means over the current's directions in the face, unless one is named. A point defect's cross-section is the rise in drift_lost over the flat bare face's, times the area for each defect. The atoms are frozen. Left out are roughness on scales beyond the cell, any conduction by surface states or by a covering layer itself, collisions while an electron lingers at the face, and a thin film's own quantised bands. This method missed its lab check. The main method differed from 14 measured rises in resistivity of thin single-crystal films, of 6 elemental metals, by a factor of 1.8 on average (all too low), with a guessed roughness or cover and the other face diffuse. In the one magnet it was over fourfold too low. It differed from 12 measured effects of covering or roughening a face by a factor of 2.0 on average, and on differences between one metal's covers did hardly better than predicting none. Nearly all of those measurements are from one laboratory. No compound has a firm check. Earlier calculations of scattering at faces missed too. For adsorbates in eight small cells, a cutoff of 570 eV, a thicker slab and a denser self-consistent mesh each moved drift_lost by at most 1.5%, four times the summed k-points by at most 3% (but one bare face's by 7%), and a deeper and finer relaxation by at most 6%. Cells 1.5 times as wide moved it by at most 3% for four rough faces and by +13% for an oxidised one, and raised four lone adsorbates' cross-sections by 0 to 23%. A smearing of 0.2 eV can itself change a face's reflections. Quantum wave packets, in tight-binding models fitted to DFT, were run on wide unrelaxed films 4 to 10 nm thick, with a lifetime of 15 fs. Their rise over the bulk's resistivity was the following multiple of this model's for the same finite film: 1.07 to 1.4 for rough Cu(111) and Cu(100), 1.4 to 1.6 for rough Rh(111), 1.6 to 2.4 for rough Mo(100), 0.8 to 0.9 for flat Cu(111), 1.2 to 1.3 for flat Rh(111), and 1.6 to 1.9 for flat Mo(100). On flat Cu(100) they gave a rise of 2 to 4%, where this model gives under 0.5%."], "members": [{"member": "flat and bare", "r²SCAN": 0.11, "PBEsol": 0.112, "LAK": 0.11}, {"member": "one adsorbed Al in the cell", "note": "It has one in each 108 Å².", "r²SCAN": 0.344, "PBEsol": 0.335, "LAK": 0.348}, {"member": "one adsorbed Cl in the cell", "note": "It has one in each 108 Å².", "r²SCAN": 0.19, "PBEsol": 0.192, "LAK": 0.192}, {"member": "one adsorbed Co in the cell"}, {"member": "one adsorbed Cu in the cell", "note": "It has one in each 108 Å².", "r²SCAN": 0.189, "PBEsol": 0.189, "LAK": 0.188}, {"member": "one adsorbed F in the cell", "note": "It has one in each 108 Å².", "r²SCAN": 0.191, "PBEsol": 0.192, "LAK": 0.193}, {"member": "one adsorbed H in the cell", "note": "It has one in each 108 Å².", "r²SCAN": 0.246, "PBEsol": 0.245, "LAK": 0.248}, {"member": "one adsorbed N in the cell", "note": "It has one in each 108 Å².", "r²SCAN": 0.515, "PBEsol": 0.514, "LAK": 0.518}, {"member": "one adsorbed O in the cell", "note": "It has one in each 108 Å².", "r²SCAN": 0.395, "PBEsol": 0.395, "LAK": 0.398}, {"member": "one adsorbed Ru in the cell"}, {"member": "one adsorbed S in the cell", "note": "It has one in each 108 Å².", "r²SCAN": 0.418, "PBEsol": 0.426, "LAK": 0.414}, {"member": "one adsorbed Si in the cell", "note": "It has one in each 108 Å².", "r²SCAN": 0.45, "PBEsol": 0.442, "LAK": 0.454}, {"member": "one adsorbed Ta in the cell", "note": "It has one in each 108 Å².", "r²SCAN": 0.636, "PBEsol": 0.629, "LAK": 0.633}, {"member": "one adsorbed Ti in the cell", "note": "It has one in each 108 Å². Its own record has a doubt.", "r²SCAN": 0.481, "PBEsol": 0.474, "LAK": 0.478}, {"member": "one of its outermost Cu atoms missing from the cell", "note": "It has one in each 108 Å².", "r²SCAN": 0.172, "PBEsol": 0.172, "LAK": 0.175}]}]}